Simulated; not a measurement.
{"formula": "ScRuRhGe", "space_group": "F-43m", "property": "band gap", "method": {"name": "HSE06, without phonons or spin–orbit coupling", "program": "dft", "known_error": "In our tests HSE06 closed several narrow gaps, of up to 0.3 eV, and an optical one of 0.75 eV. A zero can also be false where the real crystal has a lower symmetry."}, "structure": {"cell": {"a": 6.161}, "sites": [["Sc", "4a", 0, 0, 0], ["Ru", "4c", 0.25, 0.25, 0.25], ["Rh", "4d", 0.75, 0.75, 0.75], ["Ge", "4b", 0.5, 0.5, 0.5]], "relaxed_in": "r²SCAN", "starting_structure": "a calculated one from the Alexandria database"}, "values": {"band_gap_eV": 0.0}, "ground_state": {"method": "r²SCAN", "program": "dft", "energy_above_hull_meV_per_atom": 0, "band_gap_eV": 0.0, "magnetic_order": "none"}, "notes_on_the_results": {"notes": ["The valence and conduction bands overlap, by at least 0.54 eV."]}, "run_times": {"this_property": ["HSE06 single point with band energies (4 atoms, 6×6×6 k-mesh, bands at 4 k-points): 11 s on 16 vCPUs (AMD EPYC)."]}}